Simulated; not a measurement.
{"formula": "Sc2Fe2In", "space_group": "C2/m", "property": "orbital make-up of the electronic states", "method": {"name": "r²SCAN, with Löwdin's projections of the states", "program": "our DFT code", "known_error": "In our tests on 61 crystals, our DFT code and VASP agreed within 0.05 eV on a centre and 1 point on a share nine times in ten, but another choice of orbitals often changes a share by 10 to 60% of itself, and typically moves a centre by 0.1 eV, or by 0.3 for an early metal's d and 0.7 for a metal's p."}, "notes": ["Our DFT code projects the states on free atoms' orbitals, made orthogonal by Löwdin's method, and our own script averages over energy, so counts and shares are approximate.", "A shell's centre is the mean energy of the middle 80% of its filled states, over all its element's atoms, and its marks are the means around their 10% and 90% points. Its count includes its share of the bonds, so a formally empty shell has one too.", "Energies are from the Fermi level, and states are counted down to −12 eV, or −17 for Sc 3d, In 5s and In 5p. A shell may have gaps between its marks, so its centre is a mean and needn't be a level. Weight in a distant band can pull a mark far out, and the centre too.", "Densities of states are of both spins, and are converged to about 5%, except beside narrow peaks and in dips. Those at the Fermi level are averaged over about 0.1 eV, so beside a steep edge they take in its tail.", "The rest of the states lies in shells that aren't named, such as most elements' outer s, or in no orbital, as between the atoms. Most metals' empty p shells aren't projected on, so their neighbours' counts and shares take in part of that weight.", "The d shell of Sc is wide enough to take in part of the neighbours' states, so its weight in the filled states and at the Fermi level can be too high.", "These states are calculated without spin–orbit coupling, which would split In 5p.", "The remaining notes are on the crystal's structure and ground state.", "r²SCAN puts the magnetic metals Cr, Fe and Co too low in energy beside many of their compounds, so one that has been made can seem unstable, most of all where that element is among its competing phases.", "r²SCAN can give a metal moments that are too large, or that the real one lacks, and can choose the wrong order."], "caution": "The crystal's structure or ground state is in some doubt; see the notes after the results.", "structure": {"cell": {"a": 8.071, "b": 4.609, "c": 5.443, "beta": 119.2}, "sites": [["Sc", "4i", 0.2196, 0, 0.6572], ["Fe", "4i", 0.4166, 0, 0.2521], ["In", "2a", 0, 0, 0]], "relaxed_in": "r²SCAN", "starting_structure": "a guess, made by putting other elements into a structure that a learned potential had relaxed, and scaling its cell"}, "values": {"filled_shells": {"Sc 3d": {"electrons_per_atom": 2.0, "centre_eV": -1.66, "lower_mark_eV": -4.2, "upper_mark_eV": -0.3}, "Fe 3d": {"electrons_per_atom": 6.7, "centre_eV": -2.36, "lower_mark_eV": -3.7, "upper_mark_eV": -0.7}, "In 5s": {"electrons_per_atom": 1.2, "centre_eV": -6.21, "lower_mark_eV": -7.5, "upper_mark_eV": -2.8}, "In 5p": {"electrons_per_atom": 2.9, "centre_eV": -2.47, "lower_mark_eV": -4.6, "upper_mark_eV": -0.7}}, "states_at_the_fermi_level_per_eV_per_atom": 0.78, "mean_states_per_eV_per_atom_in_ranges_from_the_fermi_level": {"−1.5 to 0 eV": 1.04, "−0.3 to 0 eV": 0.72, "0 to 0.3 eV": 0.65, "0 to 1.5 eV": 0.77}, "shares_at_the_fermi_level_percent": {"Fe 3d": 46, "Sc 3d": 38, "In 5p": 6, "In 5s": 1, "the rest": 9}, "states_at_the_fermi_level_per_eV_per_atom_of_its_element": {"Sc 3d": 0.74, "Fe 3d": 0.9, "In 5s": 0.026, "In 5p": 0.25}}, "ground_state": {"method": "r²SCAN", "program": "our DFT code", "energy_above_hull_meV_per_atom": 213, "magnetic_order": "antiferromagnetic", "kind_of_order_is_decided_in_this_method": false}, "notes_on_the_results": {"notes": ["Within 1.5 eV of the Fermi level the density of states, per eV and atom and averaged over about 0.1 eV, is highest (1.50) at −0.85 eV. It stays above half of that from −1.68 to −0.43 eV, which reaches beyond those 1.5 eV. Within 1.5 eV of the Fermi level it is lowest (0.53) at −0.30 eV.", "The remaining notes are on the crystal's structure and ground state.", "The crystal's structure is within 0.1 Å of space group R-3m.", "The crystal's relaxation began in space group Immm with 5 atoms in the primitive cell, and didn't keep that symmetry.", "Another structure of this formula, one built by analogy with a form of Sc₂Ni₂In, in space group P4/mbm, lies 58 meV per atom below the crystal.", "The magnetic order is undecided, since the lowest states are too close to rank with confidence."]}, "run_times": {"this_property": ["Our DFT code, r²SCAN single point with density of states (10 atoms, 405 k-points, 2,304-point k-mesh for the density of states, spin-polarised): 69 s on 16 vCPUs (AMD EPYC)."]}}